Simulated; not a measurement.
{"formula": "Mg2InOsO6", "space_group": "R3", "property": "effective masses", "method": {"name": "r²SCAN without spin–orbit coupling or phonons, as the bare bands' conductivity masses, averaged over each edge's carriers at 300 K", "program": "The DFT code and BoltzTraP2 26.3.1", "known_error": "We have no test on magnets or on bands as narrow as its holes', whose masses depend strongly on the functional, and whose real carriers often hop as small polarons."}, "notes": ["A carrier's mass is the harmonic mean over directions.", "The distance to the next band is the least at one k-point, among the states within 0.1 eV of the edge.", "The masses are averaged over magnetic domains.", "Spin–orbit coupling on its heavy atoms can change the masses markedly.", "The moments are held in their order, which a real crystal may have lost at 300 K. Another order, even of nearly the same energy, can halve or double a heavy mass.", "The remaining notes are on the crystal's structure and ground state.", "With spin–orbit coupling a gap in r²SCAN is usually too narrow, so it needn't be nearer the real one than the gap without.", "The magnetic orders were compared without spin–orbit coupling, which is strong on Os, and can change which is lowest.", "r²SCAN can choose the wrong magnetic order, or give one to a crystal that really has none."], "caution": "Some of these results are doubtful; see the notes after them.", "structure": {"cell": {"a": 5.219, "c": 14.04}, "sites": [["Mg", "3a", 0, 0, 0], ["Mg", "3a", 0, 0, 0.4934], ["In", "3a", 0, 0, 0.2091], ["Os", "3a", 0, 0, 0.6979], ["O", "9b", 0.0103, 0.7147, 0.6061], ["O", "9b", 0.0265, 0.339, 0.7664]], "relaxed_in": "r²SCAN", "starting_structure": "a calculated one from the Alexandria database"}, "values": {"electron_mass_mₑ": 2.2, "electron_masses_by_direction_mₑ": {"in the ab plane": 1.9, "along c": 2.8}, "electron_density_of_states_mass_mₑ": 2.1, "effective_density_of_conduction_states_at_300_K_per_cm3": 7.6e+19, "distance_to_the_next_conduction_band_of_its_spin_eV": 0.26, "hole_mass_mₑ": 5.7, "hole_masses_by_direction_mₑ": {"in the ab plane": 5.3, "along c": 6.8}, "hole_density_of_states_mass_mₑ": 6.2, "effective_density_of_valence_states_at_300_K_per_cm3": 3.8e+20, "distance_to_the_next_valence_band_of_its_spin_eV": 0.11}, "ground_state": {"method": "r²SCAN", "program": "dft", "energy_above_hull_meV_per_atom": 33, "magnetic_order": "antiferromagnetic"}, "notes_on_the_results": {"notes": ["The gap of these bands, 1.31 eV, is well under HSE06's, 2.53, so their edges may be other states than the real ones, or have other shapes.", "The magnetic cell is twice as large as the crystal's primitive cell. That folds the bands, so the next band can be the same one, brought from another wavevector.", "The remaining notes are on the crystal's structure and ground state.", "Without a U, the gap in r²SCAN of a compound with moments on an open d shell can be several times too narrow."]}, "run_times": {"this_property": ["r²SCAN single point with band energies, 5 runs (20 atoms, 168 k-points, spin-polarised): from 65 s (bands at 90 k-points) to 2.6 min (bands at 291 k-points) on 16 vCPUs (Intel Xeon), summing to 9.7 min.", "BoltzTraP2, band interpolation and Boltzmann transport (20 atoms, 12 bands, 467 irreducible k-points): 12 s on 4 vCPUs (Intel Xeon).", "Together these used 2.6 vCPU-hours."]}}